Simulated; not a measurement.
{"material": "amorphous Cu₅₀Zr₃₂Si₁₈", "family": "amorphous metals", "design": {"base": "Cu", "second": "Si", "second_percent": 18, "third": "Zr", "third_percent": 32, "fourth": null, "fourth_percent": 0}, "nominal_atomic_percent": {"Cu": 50.0, "Si": 18.0, "Zr": 32.0}, "method": "One cell of this glass, which learned potentials quenched from the melt and DFT then relaxed. One cell's values scatter about the glass's. So fast a quench leaves more disorder than a real glass has, and the composition may really crystallise or unmix. VASP then calculated the cells in r²SCAN at one k-point, without spin. A cell counts as relaxed if no force is over 0.15 eV/Å. For the moduli, our DFT code relaxed the atoms of this cell further, to a tolerance of 0.01 eV/Å, in r²SCAN at one k-point, at VASP's volume and with spin treated as in VASP. No atom moved by more than 0.02 Å. Our DFT code then relaxed the atoms again under each of six strains, at ±1%. A cell gives no moduli if an atom then moves by over 0.15 Å. One k-point is coarse for a metal, so a finer mesh could move the moduli either way. The moduli are Voigt's averages, an upper bound. Neighbours are counted within the mean of their solid-angle shells, and their means are over the atoms. The mean bond length averages each kind of bond's median. The formation energy is from the elements' crystals and molecules, whose runs had their own cutoff and k-meshes, with no correction.", "check_against_measurements": {"summary": "Against measurements on amorphous metals, this method's mean error, and its root-mean-square error in a change, were: density 3% high and 9% (31 cases); Young's modulus 9% low and 17% (58 cases, and 2 with no value). Over amorphous materials of all sorts, they were 1% high and 2% for 50 bond lengths, and 1% high and 13% for 53 coordination numbers. No formation energy or thermal conductivity was compared. Magnetisations were compared almost only for alloys rich in Fe, Co and Ni. The spins start parallel, so a dilute alloy can keep a moment here and really be no ferromagnet, as Co₄₅Y₅₅ did, with 0.12 T. Moduli for which DFT relaxed the atoms under strain, as here, weren't compared with measurements. In those that were, a learned potential proposed how the atoms shift, which relaxes them less fully, and so gives stiffer values. So this record's method is probably further below measured moduli, on average, than that comparison shows.", "properties": {"density": {"bar": "missed, with an error in a change of 9%, against a bar of 5.5% and 80% for predicting no change", "least_change_taken_as_resolved": "10%"}, "Young's modulus": {"bar": "unchecked", "least_change_taken_as_resolved": "22%"}}}, "atoms_in_the_cell": {"Cu": 50, "Si": 18, "Zr": 32}, "density_g_per_cm3": 7.076, "youngs_modulus_gpa": 110.468, "mean_coordination": 11.74, "mean_bond_length_angstrom": 2.773, "formation_energy_ev_per_atom": -0.292, "bulk_modulus_gpa": 137.883, "shear_modulus_gpa": 40.421, "failures": [], "structure_from_the_learned_potential": {"cubic_cell_side_angstrom": 11.581, "positions_angstrom": {"Cu": [[8.665, 4.79, 0.935], [6.797, 9.947, 8.505], [0.435, 1.791, 9.956], [2.098, 2.233, 5.61], [9.439, 7.251, 6.646], [5.482, 6.323, 9.506], [6.224, 3.4, 1.324], [3.329, 9.724, 9.785], [9.248, 2.704, 1.655], [6.397, 8.484, 0.94], [0.947, 2.557, 7.798], [2.578, 11.326, 5.806], [1.464, 6.358, 10.438], [1.32, 9.739, 7.255], [1.71, 10.697, 1.793], [1.939, 6.222, 1.669], [11.035, 10.84, 0.195], [7.939, 6.16, 4.832], [7.546, 8.332, 3.261], [4.672, 4.826, 7.561], [2.024, 11.411, 11.069], [6.979, 4.529, 8.794], [2.69, 8.078, 6.012], [7.998, 0.538, 9.036], [6.568, 6.321, 6.979], [8.32, 7.266, 0.475], [1.725, 0.871, 3.573], [0.119, 7.438, 2.617], [11.241, 4.222, 1.969], [9.255, 6.516, 2.627], [2.472, 3.899, 9.0], [9.37, 3.793, 5.725], [9.859, 8.197, 4.434], [9.1, 11.274, 7.109], [3.453, 10.489, 3.524], [6.834, 5.399, 11.21], [10.945, 5.165, 7.16], [5.134, 8.604, 3.078], [2.102, 0.216, 8.566], [9.197, 0.366, 1.549], [5.021, 3.761, 3.437], [10.488, 3.377, 11.219], [0.093, 4.502, 9.384], [7.207, 10.55, 2.083], [9.122, 9.246, 8.353], [4.568, 9.637, 5.527], [9.221, 4.98, 9.835], [2.088, 7.951, 8.663], [11.181, 11.28, 2.844], [0.325, 7.479, 6.14]], "Si": [[2.76, 8.414, 2.353], [8.572, 4.208, 3.456], [10.039, 8.707, 10.723], [2.817, 1.897, 10.303], [0.182, 3.442, 5.813], [8.695, 1.538, 5.723], [10.551, 9.491, 6.466], [3.284, 6.004, 9.168], [6.211, 0.821, 0.743], [6.486, 2.325, 8.463], [8.646, 5.273, 7.427], [1.854, 6.757, 4.194], [4.038, 4.75, 1.555], [5.634, 9.036, 10.352], [6.147, 10.651, 4.12], [9.841, 1.058, 10.722], [4.023, 10.797, 7.574], [3.943, 3.863, 5.472]], "Zr": [[11.107, 7.28, 8.751], [11.169, 10.81, 9.102], [7.702, 2.633, 10.902], [7.279, 8.686, 5.935], [7.919, 10.489, 11.079], [5.102, 0.353, 9.876], [0.496, 1.548, 1.136], [3.759, 1.935, 1.374], [7.8, 7.314, 9.41], [6.439, 0.261, 6.578], [8.997, 10.824, 4.35], [1.199, 8.742, 11.526], [0.885, 9.566, 4.303], [3.914, 2.061, 7.549], [11.573, 0.569, 6.233], [6.659, 3.637, 5.862], [2.043, 5.401, 6.702], [1.999, 3.941, 3.445], [10.76, 6.223, 0.198], [4.098, 7.088, 0.093], [6.555, 5.912, 2.311], [4.377, 10.31, 0.929], [1.808, 4.09, 0.073], [9.796, 9.112, 1.828], [4.35, 1.286, 4.453], [7.187, 1.633, 3.237], [10.574, 2.165, 3.804], [4.621, 6.481, 4.797], [4.694, 8.143, 7.81], [4.79, 3.799, 10.417], [9.663, 2.635, 8.246], [10.927, 5.59, 4.436]]}}, "structure_relaxed_by_dft": {"cubic_cell_side_angstrom": 11.571, "positions_angstrom": {"Cu": [[8.691, 4.773, 0.96], [6.785, 9.997, 8.468], [0.43, 1.749, 9.944], [2.045, 2.224, 5.59], [9.452, 7.271, 6.665], [5.5, 6.287, 9.544], [6.205, 3.37, 1.32], [3.343, 9.714, 9.786], [9.304, 2.689, 1.67], [6.433, 8.431, 0.898], [0.945, 2.57, 7.83], [2.568, 11.313, 5.895], [1.493, 6.36, 10.405], [1.22, 9.687, 7.233], [1.745, 10.676, 1.809], [1.898, 6.185, 1.726], [11.009, 10.814, 0.21], [7.992, 6.132, 4.848], [7.516, 8.296, 3.306], [4.668, 4.775, 7.57], [2.005, 11.394, 11.047], [7.001, 4.541, 8.78], [2.688, 8.09, 6.029], [7.971, 0.587, 9.014], [6.527, 6.287, 6.92], [8.344, 7.208, 0.428], [1.7, 0.804, 3.595], [0.147, 7.546, 2.612], [11.273, 4.188, 1.956], [9.26, 6.503, 2.626], [2.495, 3.905, 8.992], [9.374, 3.805, 5.668], [9.84, 8.175, 4.416], [9.034, 11.263, 7.085], [3.464, 10.407, 3.565], [6.862, 5.382, 11.231], [10.91, 5.231, 7.153], [5.125, 8.548, 3.004], [2.103, 0.156, 8.56], [9.14, 0.374, 1.525], [4.981, 3.746, 3.431], [10.515, 3.374, 11.186], [0.101, 4.541, 9.368], [7.184, 10.504, 2.072], [9.107, 9.283, 8.376], [4.608, 9.595, 5.569], [9.209, 5.024, 9.84], [2.107, 7.947, 8.633], [11.119, 11.219, 2.772], [0.305, 7.516, 6.125]], "Si": [[2.748, 8.38, 2.357], [8.63, 4.188, 3.425], [10.036, 8.714, 10.736], [2.806, 1.9, 10.275], [0.155, 3.458, 5.902], [8.691, 1.553, 5.694], [10.454, 9.485, 6.416], [3.327, 5.981, 9.173], [6.208, 0.849, 0.758], [6.447, 2.368, 8.439], [8.597, 5.281, 7.35], [1.87, 6.778, 4.21], [4.042, 4.736, 1.548], [5.623, 9.058, 10.333], [6.092, 10.614, 4.087], [9.817, 1.079, 10.696], [4.086, 10.757, 7.612], [3.948, 3.853, 5.483]], "Zr": [[11.126, 7.351, 8.752], [11.155, 10.8, 9.116], [7.703, 2.626, 10.889], [7.277, 8.688, 5.958], [7.901, 10.504, 11.052], [5.113, 0.397, 9.882], [0.511, 1.508, 1.096], [3.708, 1.916, 1.361], [7.775, 7.365, 9.351], [6.398, 0.318, 6.499], [8.957, 10.846, 4.309], [1.201, 8.735, 11.511], [0.869, 9.602, 4.313], [3.884, 2.025, 7.522], [11.521, 0.58, 6.335], [6.637, 3.611, 5.81], [2.055, 5.441, 6.721], [2.028, 3.973, 3.475], [10.79, 6.222, 0.209], [4.102, 7.111, 0.142], [6.545, 5.868, 2.331], [4.373, 10.33, 0.919], [1.808, 4.078, 0.087], [9.709, 9.088, 1.824], [4.315, 1.269, 4.433], [7.171, 1.647, 3.26], [10.698, 2.141, 3.83], [4.613, 6.506, 4.777], [4.721, 8.078, 7.824], [4.807, 3.759, 10.419], [9.656, 2.676, 8.222], [10.998, 5.577, 4.399]]}}, "run_times": ["tight r²SCAN relaxation in our DFT code, 6 runs (100 atoms): 33 to 67 s each on 16 vCPUs (AMD EPYC, Intel Xeon).", "r²SCAN relaxations in our DFT code at a strain of each sign, 20 runs (100 atoms): 58 to 159 s each on 16 vCPUs (AMD EPYC, Intel Xeon)."]}